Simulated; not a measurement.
{"formula": "BaY2ZnO5", "space_group": "Pnma", "property": "the electronic and static permittivities, Born charges and optical vibrations at Γ", "method": {"name": "the dielectric response, starting from the crystal as relaxed in HSE06+D3", "program": "our DFT code", "run_in": "HSE06+D3", "as_run": ["Our DFT code calculated the response to a field and the vibrations at Γ by perturbation theory in HSE06+D3, for the relaxed crystal. The force constants come from a coarser k-mesh than usual, and are corrected by the change that r²SCAN shows between the two."], "by_quantity": ["birefringence: HSE06+D3, of the electrons alone, at long wavelengths; in size", "refractive index: HSE06+D3, of the electrons alone, at long wavelengths"], "in_general": "Perturbation theory gives the electronic permittivity and, except in most magnets, the Born charges. Where it can't take the ground state's functional, another stands in. Harmonic vibrations give the ions' part. Against measurements, r²SCAN's electronic permittivity was typically 5% off (HSE06's 2%), at worst 31% high or 66% low, and the top frequency 3%. Across 120 crystals, r²SCAN's static permittivity was typically 4% off below 20, and 21% above. Our DFT code gives the electrons' response and force constants. A repeat uses VASP. Our own scripts take slopes where runs give only forces or Berry phases, impose symmetry and sum rules, find the modes, and apply Gonze and Lee's formulas."}, "notes": ["Our DFT code calculated the response to a field and the vibrations at Γ by perturbation theory in HSE06+D3, for the relaxed crystal. The force constants come from a coarser k-mesh than usual, and are corrected by the change that r²SCAN shows between the two."], "structure": {"cell": {"a": 12.194, "b": 5.646, "c": 6.994}, "sites": [["Ba", "4c", 0.1001, 0.25, 0.0776], ["Y", "4c", 0.2078, 0.25, 0.6211], ["Y", "4c", 0.4257, 0.25, 0.8998], ["Zn", "4c", 0.3493, 0.25, 0.3091], ["O", "4c", 0.4, 0.25, 0.5748], ["O", "8d", 0.0653, 0.5026, 0.6664], ["O", "8d", 0.2246, 0.4987, 0.359]], "relaxed_in": "HSE06+D3", "starting_structure": "a measured one from the Crystallography Open Database"}, "values": {"electronic_permittivity": 3.97, "static_permittivity": 17.9, "refractive_index": 1.993, "birefringence": 0.017, "lowest_optical_vibration_at_Γ_in_cm⁻¹": 61, "highest_vibration_at_Γ_without_the_longitudinal_shift_in_cm⁻¹": 634, "highest_vibration_at_Γ_with_the_longitudinal_shift_in_cm⁻¹": 636}, "notes_on_the_results": {"notes": ["Electronic permittivity ε∞, with the ions held: 4.01 along a, 3.97 along b and 3.94 along c, with a mean of 3.97. Well below the gap and above the vibrations, the mean gives a refractive index of 1.993, and the birefringence is 0.017.", "Born charges in e, as means over directions, with their range over an element's sites: Ba +2.78, Y +3.67 to +3.76, Zn +2.08, O −2.49 to −2.42.", "Static permittivity, with the ions free and the cell held: 17.0 along a, 19.4 along b and 17.4 along c, with a mean of 17.9. Of the 13.9 that the ions add to the mean, 1.94 comes from the vibration at 321 cm⁻¹ (kinetic energy 60% O and 39% Y), 1.36 from that at 229 cm⁻¹ (92% O) and 1.34 from that at 101 cm⁻¹ (48% O and 40% Ba). The lowest vibration that adds 0.1 or more is at 79 cm⁻¹ (85% Ba and 12% Y), and adds 0.13. The polar vibrations' mean frequency, weighted by what each adds and taken over inverse squares, is 164 cm⁻¹.", "Optical vibrations at Γ, without the longitudinal shift, run from 61 to 634 cm⁻¹, and number 105. The lowest one's kinetic energy is 33% Y, 30% Ba, 25% O and 12% Zn, and the highest one's 99% O. With the field that a long polar wave brings, the highest frequency in any direction is 636 cm⁻¹, and that vibration's kinetic energy is 91% O."]}, "run_times": {"this_calculation": ["Our DFT code, HSE06+D3 DFPT Γ-point phonons with their ground state (36 atoms, 8 k-points): 16 min on 16 vCPUs (AMD EPYC).", "Our DFT code, r²SCAN DFPT Γ-point phonons with their ground state, 2 runs (36 atoms): 56 s (8 k-points) and 1.9 min (24 k-points) on 16 vCPUs (AMD EPYC).", "Our DFT code, HSE06 single point (36 atoms, 8 k-points): 1.9 min on 16 vCPUs (Intel Xeon).", "Our DFT code, HSE06 DFPT permittivity and Born charges with their ground state (36 atoms, 8 k-points): 15 min on 16 vCPUs (Intel Xeon).", "Together these used 9.5 vCPU-hours."]}}